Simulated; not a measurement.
{"formula": "TaPd3", "space_group": "I4/mmm", "property": "relaxed structure and ground state", "method": {"name": "LAK", "program": "VASP 6.6.1", "in_general": "The crystal is relaxed with density functional theory in VASP, a plane-wave PAW code, using LAK, a meta-GGA functional, with spin. DFT starts from a learned potential's guess (PET-MAD or PET-OMat) where that lies near the starting structure, and from the starting structure too where the guess goes far. A few collinear magnetic orders are tried wherever a moment survives, and the relaxation keeps the starting symmetry unless such an order lowers it. All this is at 0 K, for perfectly ordered crystals, without zero-point energy, spin–orbit coupling, a Hubbard U or long-range dispersion forces. VASP gives the energies, forces and stresses, and our own optimiser moves the atoms and the cell, with the stress corrected for the finite cutoff."}, "values": {"volume_Å3_per_atom": 15.99, "density_g_per_cm3": 12.99, "formation_energy_eV_per_atom": -0.327, "band_gap_eV": 0.0, "magnetic_order": "none"}, "structure": {"cell": {"a": 3.964, "c": 8.141}, "sites": [["Ta", "2a", 0, 0, 0], ["Pd", "2b", 0, 0, 0.5], ["Pd", "4d", 0, 0.5, 0.25]], "relaxed_in": "LAK", "starting_structure": "a measured one from the Crystallography Open Database", "before_relaxation": {"space_group": "I4/mmm", "cell": {"a": 3.88, "c": 7.978}, "sites": [["Ta", "2a", 0, 0, 0], ["Pd", "2b", 0, 0, 0.5], ["Pd", "4d", 0, 0.5, 0.25]]}}, "measured": ["Measured at an unlisted temperature: a = 3.880 Å and c = 7.978 Å (Transactions of the Metallurgical Society of AIME 227, 1028, 1963; COD 1523443). The relaxed volume is 6.5% larger."], "notes_on_the_results": {"notes": ["Relaxed TaPd₃: space group I4/mmm, 4 atoms in the primitive cell, 15.99 Å³ per atom, 12.99 g/cm³", "Neighbours: Ta has 12 Pd (4 at 2.80 and 8 at 2.84 Å) [cuboctahedron]. Pd1 has 4 Ta at 2.80 Å and 8 Pd at 2.84 Å [cuboctahedron]. Pd2 has 8 Pd (4 at 2.80 and 4 at 2.84 Å) and 4 Ta at 2.84 Å [cuboctahedron]. The shortest Ta–Ta distance is 3.96 Å.", "Formation energy: −0.327 eV per atom, from bcc Ta (space group Im-3m) and fcc Pd (space group Fm-3m, ferromagnetic in LAK, unlike the real metal).", "Magnetism: no moments. No lower state came from starting with parallel spins.", "Band gap (LAK): none, so it is a metal. The density of states at the Fermi level, averaged over about 0.1 eV, is 0.35 per eV per atom."]}, "run_times": {"this_calculation": ["VASP, LAK single point, 3 runs (4 atoms, light settings): from 38 s (400 k-points) to 1.7 min (400 k-points, spin-polarised) on 4 vCPUs (Intel Xeon), summing to 3.1 min.", "The learned potential PET-OMat, finite-difference Hessian to precondition DFT's relaxation, 2 runs (4 atoms): 9 to 12 s each on 4 vCPUs.", "VASP, LAK relaxation (4 atoms, 400 k-points, 4 steps): 3.6 min on 4 vCPUs (Intel Xeon).", "VASP, LAK relaxation (4 atoms, 2,025 k-points, 3 steps): 4.0 min on 16 vCPUs (Intel Xeon).", "VASP, LAK single point with band energies (4 atoms, 800 k-points, bands at 153 k-points): 4.2 min on 4 vCPUs (Intel Xeon).", "Together these used 1.8 vCPU-hours."]}}